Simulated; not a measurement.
{"formula": "HfZr2Pt9", "space_group": "P4/mmm", "property": "optical response and colour of a metal", "method": {"name": "r²SCAN", "program": "dft", "known_error": "In our tests on 21 metals, its reflectance near 633 nm missed the measured one by 4 percentage points in the median, but by 19 to 28 in copper, TiN and AuAl₂, and in an earlier test by 38 in VN."}, "notes": ["The spectrum is that of independent particles, without local fields or spin–orbit coupling. The free electrons' damping isn't calculated, but taken as 0.1 eV. The transitions between bands are smeared by 0.1 eV, and their lifetimes, which would smooth peaks and dips, are left out.", "A reflectance is a flat surface's at normal incidence, and the colour is that of its mirror reflection in daylight. They and ε are means over polarisations. The film is free-standing and has that mean ε, and the sunlight is AM1.5G. The sphere is far smaller than the wavelength, and a value for a range is a mean over photon energy. The dip is the lowest clear local minimum from 390 to 750 nm, and its place is only rough.", "The lowest plasmon is taken as the first energy at which ε₁ rises through zero with an ε₂ under 2, or under 5 if that zero is sharp. The strongest peak of energy loss can lie far higher. Over 8 eV ε₁ often grazes zero, so the plasmon can be many eV wide, and another zero could have counted. Its energy hasn't been tested against measurement."], "values": {"unscreened_plasma_energy_of_free_electrons_eV": 2.24, "least_unscreened_plasma_energy_over_polarisations_eV": 2.17, "polarisation_of_plasmon_and_onset": "none, as they are those of the mean ε", "lowest_plasmon_eV": 12.94, "interband_onset_eV": null, "reflectance_percent": {"450 nm": 59, "550 nm": 54, "633 nm": 60, "650 nm": 61}, "permittivity_at_633_nm": {"ε1": 12, "ε2": 38}, "dip_in_reflectance": {"wavelength_nm": 540, "reflectance_percent": 54}, "interband_ε2": {"0.5 eV": 0.44, "0.75 eV": 2.6, "1 eV": 7.5, "1.25 eV": 17, "1.5 eV": 27, "2 eV": 35, "3 eV": 33, "5 eV": 10}, "colour_CIELAB": {"L*": 79, "a*": 4, "b*": -3, "C*": 5}, "sunlight_absorbed_by_an_opaque_piece_percent": 44, "daylight_through_a_10_nm_film_percent": 14, "width_of_hyperbolic_range_eV": 0.0, "absorption_of_a_small_sphere_in_water_um2_per_um3": {"400 to 700 nm": 6.6, "700 to 1350 nm": 1.3}, "mean_interband_ε2_from_800_to_2500_nm": 11}, "structure": {"cell": {"a": 4.017, "c": 12.051}, "sites": [["Hf", "1a", 0, 0, 0], ["Zr", "2g", 0, 0, 0.3331], ["Pt", "1c", 0.5, 0.5, 0], ["Pt", "2e", 0, 0.5, 0.5], ["Pt", "2h", 0.5, 0.5, 0.3328], ["Pt", "4i", 0, 0.5, 0.1657]], "relaxed_in": "r²SCAN", "starting_structure": "a calculated one from the Alexandria database"}, "ground_state": {"method": "r²SCAN", "program": "dft", "energy_above_hull_meV_per_atom": 11, "magnetic_order": "none"}, "notes_on_the_results": {"notes": ["The free electrons' plasma energy is 2.24 eV (2.3 across c and 2.2 along c). The mean ε₁ first rises through zero at 0.38 eV, but with an ε₂ of 9.0 that is too damped to count as a plasmon. The lowest zero that is sharp, or has little loss, is the plasmon at 12.94 eV.", "Up to 8 eV, the mean ε₂ of the transitions between bands has local peaks of 45 at 1.8 eV and 35 at 2.8 eV. It is already over 1 at 0.3 eV, the lowest energy that is looked at, so no onset is given. But it falls under 1 higher up. Counting only energies below 5 eV, it stays there longest from 0.35 eV, and that stretch ends at 0.65 eV. A clear window, in which it stays under 1 just above the plasmon, is looked for only where the plasmon lies under 5 eV.", "The absorption of a small sphere of it in water has no strong, clear peak between 0.5 and 5 eV, but rises to 47 μm² per μm³ by 5 eV. The sphere's plasmon needs ε₁ near −3.5 and a small ε₂.", "From 3.03 eV to 3.08 eV, ε₁ is negative for one polarisation and positive for another. But to count as hyperbolic it has to be larger in size than ε₂ in both, and no such range is 0.05 eV wide. Within that stretch it comes nearest at 3.06 eV, where ε is 0.39 + 32i across c and −0.42 + 31i along c."]}, "run_times": {"this_property": ["r²SCAN single point with independent-particle optics (12 atoms, 324 k-points, 162-point k-mesh for the optics, 227 bands, k·p interpolation between the k-points): 3.6 min on 4 vCPUs (AMD EPYC)."]}}